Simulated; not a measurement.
{"formula": "Ba3CaRu2O9", "space_group": "P6_3/mmc", "property": "band gap", "method": {"name": "HSE06, without phonons or spin–orbit coupling", "program": "dft", "known_error": "In our one test on a magnet of a 4d or 5d metal HSE06's gap was about 2 eV wider than the measured one, and in 44 magnetic insulators of 3d metals it missed by 0.7 eV on average."}, "notes": ["Excitations within a partly filled d shell can absorb light far below this gap.", "The remaining notes are on the crystal's structure and ground state.", "r²SCAN can choose the wrong magnetic order, or give one to a crystal that really has none."], "caution": "The crystal's structure or ground state is in some doubt; see the notes after the results.", "structure": {"cell": {"a": 5.906, "c": 14.592}, "sites": [["Ba", "2b", 0, 0, 0.25], ["Ba", "4f", "1/3", "2/3", 0.0954], ["Ca", "2a", 0, 0, 0], ["Ru", "4f", "1/3", "2/3", 0.6585], ["O", "6h", 0.5155, 0.031, 0.25], ["O", "12k", 0.1779, 0.3558, 0.5896]], "relaxed_in": "r²SCAN", "starting_structure": "a measured one from the Crystallography Open Database"}, "values": {"band_gap_eV": 2.74, "gap_type": "direct", "valence_top_at": "M", "conduction_bottom_at": "M", "least_direct_gap_eV": 2.74}, "ground_state": {"method": "r²SCAN", "program": "dft", "energy_above_hull_meV_per_atom": 0, "band_gap_eV": 1.43, "magnetic_order": "antiferromagnetic"}, "notes_on_the_results": {"notes": ["The remaining notes are on the crystal's structure and ground state.", "The ground state leaves out spin–orbit coupling, which is strong on Ru, and can change or remove the moments, and with them the order and any gap."]}, "run_times": {"this_property": ["HSE06 single point with band energies (30 atoms, 32 k-points, bands at 2 k-points, spin-polarised): 2.5 min on 16 vCPUs (AMD EPYC)."]}}